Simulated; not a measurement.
{"formula": "Fe2TiSi", "space_group": "Fm-3m", "property": "point defect", "of": {"defect": "Ga on Si's site"}, "method": {"name": "r²SCAN supercell at one k-point, searched from several starting structures in PBEsol, corrected for its size, and set against HSE06's band edges", "program": "VASP 6.6.1, with our DFT code for the band edges and the permittivity, and pydefect 0.10.1 for the correction", "known_error": "Twenty-four acceptors' levels were 0.26 eV from measured ones on average, and mostly too deep; formation energies were 0.5 eV off for Schottky and Frenkel pairs, nearly all in halides, and a like calculation of neutral oxygen vacancies was 0.8 eV off."}, "notes": ["Charges from +1 to −1 were calculated, in a supercell of 64 atoms whose images lie 9.8 Å apart. There, at one mean-value k-point, away from Γ, VASP relaxed seven defect structures with PBEsol, and then, with r²SCAN, the best at each charge that the defect held. A relaxation stops, often at its first step in the second functional, once it is predicted to gain under 4 meV more in the first or 8 meV in the second, and that gain is counted. One that runs out of steps may have up to 50 meV left. The size correction (after Kumagai and Oba) uses a static permittivity of 49.", "This method can miss carriers that trap themselves on low-spin Co in its oxides, so it may miss one on Fe here, and a shallow level may in truth be deep.", "Only the nearest neighbours are listed, so longer bonds may be left out. HSE06 may make the gap of a non-magnetic compound of Fe far too wide, as it does pyrite's by over 1 eV, so levels may lie nearer one edge or both than is given. The edges' error also passes into the formation energies of charged states, and of those with a shallow or localised carrier.", "The remaining notes are on the crystal's structure and ground state.", "In an intermetallic compound, boride, carbide or silicide of a transition metal, the gap in r²SCAN can be too wide as well as too narrow."], "structure": {"cell": {"a": 5.644}, "sites": [["Fe", "8c", 0.25, 0.25, 0.25], ["Ti", "4a", 0, 0, 0], ["Si", "4b", 0.5, 0.5, 0.5]], "relaxed_in": "r²SCAN", "starting_structure": "a calculated one from the Materials Cloud three-dimensional crystals database, as copied in the data set Massive Atomic Diversity"}, "values": {"host_band_gap_eV": 1.93, "stable_charges": [0, -1], "transition_levels": [{"charges": "0/-1", "above_valence_band_eV": 0.0, "below_conduction_band_eV": 1.93, "kind": "shallow acceptor"}], "formation_energy_with_fermi_level_at_valence_band_top_eV": {"0": 0.93, "-1": 0.93}, "formation_energy_with_fermi_level_in_mid_gap_eV": -0.03, "growth_for_these_energies": {"favours_the_defect": "most", "chemical_potentials_from_elements_at_0_K_eV": {"Ga": -0.35, "Si": -1.24}, "in_equilibrium_with": ["solid Ti₂Fe₃Si (structure by analogy)", "solid Fe₃Ga from the Materials Project", "solid TiGa₂ from the Materials Project"]}}, "ground_state": {"method": "r²SCAN", "program": "our DFT code", "energy_above_hull_meV_per_atom": 0, "magnetic_order": "none"}, "notes_on_the_results": {"notes": ["Aligned by the mean electrostatic potential, HSE06's valence-band top lies 0.52 eV below r²SCAN's, and its conduction-band bottom 0.64 eV above r²SCAN's, whose gap is 0.77 eV with the supercell's settings. Unless it is said below, a deep level stays put while those edges move, so its depth changes by that edge's shift.", "The level (0/−1) is shallow: no deeper state of its hole was found by a search that began in PBEsol, and a hydrogen-like model with a calculated band mass of 0.6 free-electron masses binds it by under 0.01 eV.", "At a charge of −1, it has 8 Fe at 2.48 Å and 6 Ti at 2.82 Å, where Si had 8 Fe at 2.44 Å and 6 Ti at 2.82 Å.", "With the Fermi level less than 1.00 eV below the conduction-band bottom its energy is below zero, so it would form until it had pushed the Fermi level back."]}, "run_times": {"this_property": ["Our DFT code, r²SCAN single point (4 atoms, 6×6×6 k-mesh): 4 s on 4 vCPUs (AMD EPYC).", "Our DFT code, HSE06 single point with band energies (4 atoms, 7×7×7 k-mesh, bands at 1 k-point): 14 s on 16 vCPUs (AMD EPYC).", "Our DFT code, r²SCAN single point with band energies (4 atoms, 432 k-points, bands at 4 k-points): 4 s on 4 vCPUs (AMD EPYC).", "Our DFT code, r²SCAN DFPT Γ-point phonons, permittivity and Born charges with their ground state (4 atoms, 8×8×8 k-mesh, further k-points of its own for the field's response): 17 s on 4 vCPUs (AMD EPYC).", "pydefect, finite-size charge corrections, 6 runs: 2 s each on 4 vCPUs (AMD EPYC), summing to 12 s.", "Its runs, timed or not, include those on the perfect crystal, and any on an element, but not those behind its hull of competing phases."]}}